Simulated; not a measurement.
{"formula": "W5CrIr6", "space_group": "Immm", "property": "electric field gradients and quadrupole couplings", "method": {"name": "r²SCAN", "program": "dft", "known_error": "In our tests on 74 crystals, none a known magnet or with a U, 83 quadrupole couplings lay typically 10% from the measured ones, but small ones can be far off, and in four salts with nearly degenerate d orbitals Fe's Mössbauer splittings were mostly 1.6 to 3 times too large."}, "notes": ["Spin–orbit coupling is left out, which can move the gradients at and beside W and Ir. In our tests it moved some heavy elements' by next to nothing, and Bi's in Bi₂Se₃ by over half.", "The gradients are those of the magnetic state, whose order, uneven filling of the orbitals or slight distortion can give a site a gradient or an asymmetry that the structure's symmetry forbids. An NQR line leaves out the hyperfine field of that order, which would split it.", "The remaining notes are on the crystal's structure and ground state.", "r²SCAN puts the magnetic metals Cr, Fe and Co too low in energy beside many of their compounds, so one that has been made can seem unstable, most of all where that element is among its competing phases.", "r²SCAN can give a metal moments that are too large, or that the real one lacks, and can choose the wrong order."], "caution": "Some of these results are doubtful; see the notes after them.", "structure": {"cell": {"a": 3.898, "b": 7.741, "c": 11.661}, "sites": [["W", "2a", 0, 0, 0], ["W", "4i", 0, 0, 0.3336], ["W", "4j", 0.5, 0, 0.1674], ["Cr", "2d", 0.5, 0, 0.5], ["Ir", "4h", 0, 0.2474, 0.5], ["Ir", "8l", 0, 0.2512, 0.1661]], "relaxed_in": "r²SCAN", "starting_structure": "a calculated one from the Alexandria database"}, "values": {"sites": null}, "ground_state": {"method": "r²SCAN", "program": "dft", "energy_above_hull_meV_per_atom": 32, "magnetic_order": "antiferromagnetic"}, "notes_on_the_results": {"notes": ["The gradients are for atoms at rest. Vzz is the tensor's principal value of largest size, in 10²¹ V/m², and η its asymmetry. C_Q is the size of eQVzz/h, for ¹⁹¹Ir, which has spin 3/2 and Q = +816 mb (Stone, IAEA, INDC(NDS)-0833, 2021). A site's number counts its element's sites in the structure's order. None is given as a value, since a gradient at Ir didn't settle.", "The gradient at Ir1 didn't settle, since its Vzz of about +1.15 changes by 0.29 on a coarser mesh of k-points.", "At Ir2, Vzz = −3.28 to −3.08 and η = 0.68 to 0.77, so ¹⁹¹Ir has C_Q = 60.8 to 64.7 MHz and its NQR line at 33.3 to 34.8 MHz. A coarser mesh of k-points changes it by 10%.", "By Löwdin's projections, Ir2's d orbitals hold 7.88 electrons, and dxy + dx²−y² − (dxz + dyz)/2 − dz² is +0.02, with z along the axis of Vzz. These counts move charge from anions to cations, so they compare only between sites with like neighbours, and to about 0.03 electron. A positive imbalance makes Vzz more positive, but uneven p orbitals, which aren't counted, often outweigh it.", "Vzz at other sites: W1 +3.74, W2 +2.60, W3 +5.95, Cr +0.35.", "At another element's site that isn't called unsure, a coarser mesh of k-points may change the gradient by up to a quarter, or by 0.04 × 10²¹ V/m² where it is small."]}, "run_times": {"this_property": ["r²SCAN single point with electric field gradients, 2 runs (24 atoms, spin-polarised, 800 eV cutoff): 10 min (320 k-points) and 41 min (540 k-points) on 32 vCPUs.", "r²SCAN single point (24 atoms, 320 k-points, spin-polarised): 1.7 min on 16 vCPUs (AMD EPYC).", "Together these used 28 vCPU-hours."]}}